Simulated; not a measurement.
{"formula": "LaHfPt", "space_group": "P4/nmm", "property": "orbital make-up of the electronic states", "method": {"name": "r²SCAN, with Löwdin's projections of the states", "program": "our DFT code", "known_error": "In our tests on 61 crystals, our DFT code and VASP agreed within 0.05 eV on a centre and 1 point on a share nine times in ten, but another choice of orbitals often changes a share by 10 to 60% of itself, and typically moves a centre by 0.1 eV, or by 0.3 for an early metal's d and 0.7 for a metal's p."}, "notes": ["Our DFT code projects the states on free atoms' orbitals, made orthogonal by Löwdin's method, and our own script averages over energy, so counts and shares are approximate.", "A shell's centre is the mean energy of the middle 80% of its filled states, over all its element's atoms, and its marks are the means around their 10% and 90% points. Its count includes its share of the bonds, so a formally empty shell has one too.", "Energies are from the Fermi level, and states are counted down to −12 eV, or −17 for La 5d and Hf 5d. A shell may have gaps between its marks, so its centre is a mean and needn't be a level. Weight in a distant band can pull a mark far out, and the centre too.", "Densities of states are of both spins, and are converged to about 5%, except beside narrow peaks and in dips. Those at the Fermi level are averaged over about 0.1 eV, so beside a steep edge they take in its tail.", "The rest of the states lies in shells that aren't named, such as most elements' outer s, or in no orbital, as between the atoms. Most metals' empty p shells aren't projected on, so their neighbours' counts and shares take in part of that weight.", "The d shell of La is wide enough to take in part of the neighbours' states, so its weight in the filled states and at the Fermi level can be too high.", "The f shell of La is empty in the free atom, so its count is mixed in from other states, and its weight in the filled states and at the Fermi level depends much on the projection.", "These states are calculated without spin–orbit coupling, which would split Hf 5d and Pt 5d."], "structure": {"origin_choice": 2, "cell": {"a": 4.701, "c": 6.904}, "sites": [["La", "2c", 0.25, 0.25, 0.38], ["Hf", "2a", 0.75, 0.25, 0], ["Pt", "2c", 0.25, 0.25, 0.8087]], "relaxed_in": "r²SCAN", "starting_structure": "a calculated one from the Alexandria database"}, "values": {"filled_shells": {"La 5d": {"electrons_per_atom": 2.3, "centre_eV": -1.54, "lower_mark_eV": -4.6, "upper_mark_eV": -0.2}, "La 4f": {"electrons_per_atom": 0.1, "centre_eV": -1.67, "lower_mark_eV": -4.3, "upper_mark_eV": -0.1}, "Hf 5d": {"electrons_per_atom": 2.9, "centre_eV": -2.48, "lower_mark_eV": -4.7, "upper_mark_eV": -0.3}, "Pt 5d": {"electrons_per_atom": 8.7, "centre_eV": -4.06, "lower_mark_eV": -4.6, "upper_mark_eV": -3.4}}, "states_at_the_fermi_level_per_eV_per_atom": 0.75, "mean_states_per_eV_per_atom_in_ranges_from_the_fermi_level": {"−1.5 to 0 eV": 0.75, "−0.3 to 0 eV": 0.95, "0 to 0.3 eV": 0.65, "0 to 1.5 eV": 0.95}, "shares_at_the_fermi_level_percent": {"La 5d": 36, "Hf 5d": 31, "Pt 5d": 5, "La 4f": 4, "the rest": 23}, "states_at_the_fermi_level_per_eV_per_atom_of_its_element": {"La 5d": 0.82, "La 4f": 0.09, "Hf 5d": 0.7, "Pt 5d": 0.12}}, "ground_state": {"method": "r²SCAN", "program": "our DFT code", "energy_above_hull_meV_per_atom": 0, "magnetic_order": "none"}, "notes_on_the_results": {"notes": ["Within 1.5 eV of the Fermi level the density of states, per eV and atom and averaged over about 0.1 eV, is highest (2.14) at +1.40 eV. Within 1.5 eV of the Fermi level it is lowest (0.22) at −1.30 eV."]}, "run_times": {"this_property": ["Our DFT code, r²SCAN single point with density of states (6 atoms, 320 k-points, 1,960-point k-mesh for the density of states): 65 s on 4 vCPUs (AMD EPYC)."]}}